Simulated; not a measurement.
{"formula": "Cs3ReO5", "space_group": "Cmcm", "property": "phonon spectrum", "method": {"name": "harmonic phonons by finite displacements in r²SCAN", "program": "Our DFT code for the forces and phonopy 4.13 for the interpolation, with our own scripts for the force constants and sums", "known_error": "In our tests of r²SCAN, 11 of 136 crystals with a measured structure had an imaginary mode, and in 7 crystals whose lowest mode was at 20i to 73i cm⁻¹, VASP's lay within 9 cm⁻¹ of it."}, "notes": ["The LO–TO splitting is from Born charges and ε∞ found by perturbation theory in our DFT code with r²SCAN.", "The zone's boundary is listed only where a wave doubles the cell.", "A negative frequency is an imaginary one.", "Wavevectors q are in the reciprocal axes of the conventional cell.", "The values leave out spin–orbit coupling.", "The remaining notes are on the crystal's structure and ground state.", "The gap in r²SCAN is typically 20 to 30% too narrow, by our tests."], "caution": "Some of these results are doubtful; see the notes after them.", "structure": {"cell": {"a": 9.739, "b": 8.764, "c": 9.137}, "sites": [["Cs", "4c", 0, 0.1986, 0.25], ["Cs", "8e", 0.2684, 0, 0], ["Re", "4c", 0, 0.7442, 0.25], ["O", "4c", 0, 0.5395, 0.25], ["O", "8f", 0, 0.1587, 0.5772], ["O", "8g", 0.1901, 0.7498, 0.25]], "relaxed_in": "r²SCAN", "starting_structure": "a calculated one from the Materials Cloud three-dimensional crystals database, as copied in the data set Massive Atomic Diversity"}, "values": {"has_imaginary_modes": null, "highest_frequency_cm-1": 879, "optical_frequencies_at_gamma_cm-1": [41, 42, 46, 46, 47, 49, 57, 57, 59, 60, 64, 69, 72, 73, 76, 78, 86, 87, 89, 90, 92, 93, 97, 110, 111, 118, 130, 139, 153, 196, 217, 325, 329, 330, 353, 383, 385, 436, 447, 460, 461, 638, 642, 666, 667, 751, 767, 770, 792, 877, 878], "frequencies_at_zone_boundary_cm-1": {"q = (1, 0, 0)": [14, 19, 34, 39, 44, 46, 48, 51, 52, 54, 57, 58, 59, 61, 61, 67, 71, 77, 82, 85, 85, 86, 90, 90, 93, 99, 112, 115, 123, 126, 156, 163, 198, 221, 328, 334, 336, 346, 386, 411, 434, 438, 459, 471, 640, 664, 677, 697, 750, 771, 779, 785, 877, 879], "q = (1/2, 1/2, 0)": [16, 28, 36, 37, 42, 47, 47, 50, 52, 54, 56, 61, 67, 68, 71, 72, 73, 75, 77, 81, 88, 89, 91, 94, 97, 97, 117, 119, 120, 121, 151, 153, 201, 216, 330, 331, 335, 339, 394, 399, 437, 444, 461, 465, 657, 664, 668, 676, 751, 773, 784, 801, 878, 878], "q = (0, 0, 1/2)": [28, 28, 32, 32, 49, 49, 49, 49, 56, 56, 60, 60, 60, 60, 74, 74, 79, 79, 87, 87, 87, 87, 88, 88, 103, 103, 115, 115, 121, 121, 143, 143, 212, 212, 328, 328, 350, 350, 384, 384, 442, 442, 460, 460, 640, 640, 665, 665, 766, 766, 807, 807, 877, 877], "q = (1/2, 1/2, 1/2)": [32, 32, 41, 41, 45, 45, 49, 49, 52, 52, 59, 59, 68, 68, 75, 75, 82, 82, 86, 86, 87, 87, 89, 89, 94, 94, 111, 111, 125, 125, 144, 144, 209, 209, 328, 328, 337, 337, 396, 396, 439, 439, 464, 464, 659, 659, 666, 666, 759, 759, 802, 802, 878, 878], "q = (1, 0, 1/2)": [37, 37, 38, 38, 44, 44, 50, 50, 53, 53, 59, 59, 61, 61, 66, 66, 76, 76, 82, 82, 87, 87, 94, 94, 94, 94, 118, 118, 121, 121, 153, 153, 209, 209, 330, 330, 341, 341, 399, 399, 435, 435, 466, 466, 657, 657, 674, 674, 771, 771, 781, 781, 877, 877]}, "dispersion_cm-1": {"(ζ, 0, 0)": {"ζ = 0": [0, 0, 0, 41, 42, 46, 46, 47, 49, 57, 57, 59, 60, 64, 69, 72, 73, 78, 80, 86, 87, 89, 92, 93, 97, 109, 110, 111, 127, 130, 139, 153, 196, 217, 325, 329, 330, 353, 385, 412, 436, 449, 460, 461, 638, 666, 667, 738, 751, 767, 770, 792, 877, 878], "ζ = 1/2*": [25, 29, 29, 30, 38, 39, 47, 47, 48, 52, 53, 61, 63, 64, 68, 72, 77, 77, 77, 83, 86, 89, 90, 92, 95, 103, 113, 113, 122, 128, 151, 153, 198, 220, 327, 332, 336, 342, 387, 412, 435, 444, 459, 467, 649, 658, 665, 725, 751, 770, 776, 785, 877, 879], "ζ = 1": [14, 19, 34, 39, 44, 46, 48, 51, 52, 54, 57, 58, 59, 61, 61, 67, 71, 77, 82, 85, 85, 86, 90, 90, 93, 99, 112, 115, 123, 126, 156, 163, 198, 221, 328, 334, 336, 346, 386, 411, 434, 438, 459, 471, 640, 664, 677, 697, 750, 771, 779, 785, 877, 879]}, "(0, ζ, 0)": {"ζ = 0": [0, 0, 0, 41, 42, 46, 46, 47, 49, 57, 59, 59, 60, 64, 69, 73, 76, 78, 79, 87, 89, 90, 92, 93, 97, 107, 110, 111, 118, 130, 139, 170, 196, 217, 325, 329, 350, 353, 383, 385, 436, 447, 460, 461, 638, 642, 666, 668, 751, 767, 792, 819, 877, 878], "ζ = 1/2*": [16, 32, 32, 42, 42, 43, 44, 53, 54, 54, 56, 58, 65, 67, 68, 69, 72, 77, 79, 85, 89, 90, 91, 95, 95, 98, 115, 118, 119, 123, 146, 164, 200, 215, 328, 330, 342, 347, 385, 397, 435, 443, 460, 466, 643, 660, 667, 679, 751, 768, 785, 810, 877, 878], "ζ = 3/4*": [-6, 30, 37, 41, 44, 44, 46, 49, 53, 55, 57, 58, 63, 64, 67, 67, 72, 74, 80, 85, 88, 89, 90, 92, 93, 98, 113, 118, 122, 124, 152, 163, 199, 218, 328, 334, 336, 346, 386, 406, 435, 440, 459, 470, 641, 665, 672, 690, 751, 769, 781, 795, 877, 878], "ζ = 1": [14, 19, 34, 39, 44, 46, 48, 51, 52, 54, 57, 58, 59, 61, 61, 67, 71, 77, 82, 85, 85, 86, 90, 90, 93, 99, 112, 115, 123, 126, 156, 163, 198, 221, 328, 334, 336, 346, 386, 411, 434, 438, 459, 471, 640, 664, 677, 697, 750, 771, 779, 785, 877, 879]}, "(0, 0, ζ)": {"ζ = 0": [0, 0, 0, 42, 45, 46, 47, 48, 49, 57, 57, 59, 60, 64, 69, 72, 73, 76, 81, 86, 87, 90, 92, 93, 97, 110, 111, 118, 120, 130, 139, 153, 207, 217, 329, 330, 347, 353, 383, 385, 436, 447, 460, 461, 638, 642, 666, 667, 767, 770, 792, 811, 877, 878], "ζ = 1/4*": [14, 16, 28, 39, 47, 47, 48, 51, 53, 55, 57, 59, 65, 66, 68, 71, 73, 79, 80, 80, 89, 91, 92, 93, 98, 112, 114, 114, 117, 127, 139, 149, 209, 215, 328, 329, 348, 352, 384, 385, 438, 446, 460, 461, 639, 641, 665, 666, 766, 768, 798, 811, 877, 878], "ζ = 1/2": [28, 28, 32, 32, 49, 49, 49, 49, 56, 56, 60, 60, 60, 60, 74, 74, 79, 79, 87, 87, 87, 87, 88, 88, 103, 103, 115, 115, 121, 121, 143, 143, 212, 212, 328, 328, 350, 350, 384, 384, 442, 442, 460, 460, 640, 640, 665, 665, 766, 766, 807, 807, 877, 877]}}, "density_of_states": {"bin_width_cm-1": 50, "percent_of_modes": [14, 33, 11, 2, 3, 0, 7, 3, 5, 4, 0, 0, 1, 6, 0, 6, 1, 4], "percent_imaginary": "<0.1"}, "mean_frequency_cm-1": null, "zero_point_energy_meV_per_atom": null, "vibrational_entropy_J_per_K_mol_atoms": null, "isochoric_heat_capacity_J_per_K_mol_atoms": null}, "ground_state": {"method": "r²SCAN", "program": "our DFT code", "energy_above_hull_meV_per_atom": 0, "magnetic_order": "none"}, "notes_on_the_results": {"notes": ["The force constants are from frozen waves at 6 distinct wavevectors, on a superlattice that is at least 13 Å across. One more wave was calculated, where the interpolation was imaginary.", "It isn't settled whether any mode is imaginary. The lowest calculated mode is 2i cm⁻¹ at q = (0, 4/5, 0). That mode's stiffness is within the calculation's noise of zero. It has 50% of its kinetic energy on Cs and 45% on O. O moves furthest.", "The optical frequencies at Γ are without the shift of the longitudinal modes, which takes none above the highest.", "The sums over the modes don't count as values, since they need every mode to be real, which is in doubt. With every imaginary mode taken as a real one of the same size, the sums over the zone give a mean frequency of 265 cm⁻¹, a zero-point energy of 49.4 meV per atom, and at 298 K an entropy of 34.9 and a heat capacity of 20.6 J/(K·mol of atoms). The lowest gap in the spectrum runs from 130 to 139 cm⁻¹.", "The dispersion's lines are in the reciprocal axes of the conventional cell, and run from Γ up to the wave that doubles the primitive cell. A point with * is interpolated, which is least sure for the lowest branches, and can make a real mode imaginary. At ζ = 0 the longitudinal modes have their shift for that direction. A mode with * that lies below the lowest calculated one may be the interpolation's own error. Here the interpolation may well make the lowest modes too soft."]}, "run_times": {"this_property": ["Our DFT code, r²SCAN single point, 2 runs (18 atoms): 16 s (45 k-points) and 20 s (4×4×4 k-mesh) on 4 vCPUs (AMD EPYC).", "Our DFT code, r²SCAN single point, 82 runs: from 10 s (18 atoms, 4×4×4 k-mesh) to 53 s (90 atoms, 9 k-points) on 16 vCPUs (AMD EPYC), summing to 33 min.", "Our DFT code, r²SCAN DFPT permittivity and Born charges with their ground state (18 atoms, 32 k-points, further k-points of its own for the field's response): 22 s on 16 vCPUs (AMD EPYC).", "phonopy, phonon spectrum and thermal properties from given force constants (18 atoms): 3 s on 4 vCPUs (AMD EPYC).", "phonopy, phonon density of states from given force constants (18 atoms): 2 s on 4 vCPUs (AMD EPYC).", "phonopy, phonon dispersion from given force constants (18 atoms): 2 s on 4 vCPUs (AMD EPYC).", "Together these used 9.0 vCPU-hours."]}}